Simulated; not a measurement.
{"formula": "MgPd14Bi", "space_group": "P4/mmm", "property": "electric field gradients and quadrupole couplings", "method": {"name": "r²SCAN", "program": "our DFT code", "known_error": "In our tests on 74 crystals, 83 quadrupole couplings of various elements lay typically 10% from the measured ones, and within 25% four times in five, though small ones can be far off."}, "notes": ["The gradients are for atoms at rest. Vzz is the tensor's principal value of largest size. A coupling is the size of eQVzz/h, for the isotope's tabulated quadrupole moment Q (Stone, IAEA, INDC(NDS)-0833, 2021, and for Bi arXiv:2503.19488). A site's number counts its element's sites in the structure's order. The gradients are calculated with harder PAW data than usual, which can change the gradients at elements other than Bi by about a tenth.", "Spin–orbit coupling is left out, which can move the gradients at and beside Bi. In our tests it moved some heavy elements' by next to nothing, and Bi's in Bi₂Se₃ by over half."], "caution": "Some of these results are doubtful; see the notes after them.", "structure": {"cell": {"a": 5.626, "c": 7.843}, "sites": [["Mg", "1a", 0, 0, 0], ["Pd", "1b", 0, 0, 0.5], ["Pd", "1d", 0.5, 0.5, 0.5], ["Pd", "2e", 0, 0.5, 0.5], ["Pd", "2f", 0, 0.5, 0], ["Pd", "8r", 0.2472, 0.2472, 0.2532], ["Bi", "1c", 0.5, 0.5, 0]], "relaxed_in": "r²SCAN", "starting_structure": "a calculated one from the Alexandria database"}, "values": {"sites": {"Mg": {"Vzz_1e21_V_per_m2": -0.35, "asymmetry": 0.0, "isotope": "25Mg", "quadrupole_coupling_size_MHz": 1.69, "highest_NQR_line_MHz": 0.507}, "Pd1": {"Vzz_1e21_V_per_m2": -3.08, "asymmetry": 0.0, "isotope": "105Pd", "quadrupole_coupling_size_MHz": 49.1, "highest_NQR_line_MHz": 14.7}, "Pd2": {"Vzz_1e21_V_per_m2": -3.61, "asymmetry": 0.0, "isotope": "105Pd", "quadrupole_coupling_size_MHz": 57.6, "highest_NQR_line_MHz": 17.3}, "Pd3": {"Vzz_1e21_V_per_m2": -0.76, "asymmetry": 0.63, "isotope": "105Pd", "quadrupole_coupling_size_MHz": 12.2, "highest_NQR_line_MHz": 3.43}, "Pd4": {"Vzz_1e21_V_per_m2": -5.4, "asymmetry": 0.85, "isotope": "105Pd", "quadrupole_coupling_size_MHz": 86.1, "highest_NQR_line_MHz": 23.3}, "Pd5": {"Vzz_1e21_V_per_m2": 2.57, "asymmetry": 0.47, "isotope": "105Pd", "quadrupole_coupling_size_MHz": 41.0, "highest_NQR_line_MHz": 11.8}, "Bi": {"Vzz_1e21_V_per_m2": -5.64, "asymmetry": 0.0, "Vzz_axis": "along c", "isotope": "209Bi", "quadrupole_coupling_size_MHz": 57.5, "highest_NQR_line_MHz": 9.58}}}, "ground_state": {"method": "r²SCAN", "program": "our DFT code", "energy_above_hull_meV_per_atom": 21, "magnetic_order": "none"}, "notes_on_the_results": {"notes": ["By Löwdin's projections, Bi's p orbital along the axis of Vzz holds 1.02 electrons, and the two across it 1.01 each on average. These counts move charge from anions to cations, so they compare only between sites with like neighbours, and to about 0.03 electron. In our tests an imbalance of under 0.2 electron followed the gradient poorly.", "The gradient at Pd1, Pd2, Pd3, Pd4 and Pd5 is what is left of large parts that cancel. In our repeats of gradients over 0.3 × 10²¹ V/m² that passed our other checks, our DFT code's and VASP's sizes differed by over a quarter at 3 of 36 sites of Pd and 12 of 55 of Pt.", "At Mg, Pd1, Pd2, Pd3, Pd4 and Pd5, a coarser mesh of k-points may change the gradient by up to a quarter, or by 0.04 × 10²¹ V/m² where it is small.", "Where the asymmetry is near 1, Vzz's sign and axis say little."]}, "run_times": {"this_property": ["Our DFT code, r²SCAN single point with electric field gradients (16 atoms, 768 k-points, 800 eV cutoff): 79 s on 16 vCPUs (Intel Xeon).", "Our DFT code, r²SCAN single point with electric field gradients (16 atoms, 392 k-points, 800 eV cutoff): 1.7 min on 4 vCPUs (AMD EPYC).", "Our DFT code, r²SCAN single point (16 atoms, 864 k-points): 35 s on 16 vCPUs (AMD EPYC).", "Together these used 37 vCPU-minutes."]}}